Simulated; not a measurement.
{"formula": "YbMn2Sb2", "space_group": "P-3m1", "property": "plasma frequency and Fermi velocity", "method": {"name": "r²SCAN+rVV10", "program": "The DFT code and BoltzTraP2 26.3.1", "known_error": "In our tests on 28 metals, its plasma frequencies missed the measured ones by 13% in the median and were mostly too high, most of all in the magnets Fe and FeSn, at 1.7 and 2.6 times the measured."}, "notes": ["BoltzTraP2 interpolated the bands from 523 irreducible k-points. The sums over the Fermi surface are at 300 K, without spin–orbit coupling. The plasma frequency is Drude's, unscreened. All electrons are taken to have one mean free path λ, which isn't calculated. Correlations that make electrons heavier are left out.", "r²SCAN+rVV10 puts ytterbium's filled 4f states too high, so the real crystal may be a semiconductor, with no Fermi surface.", "These are the figures of the magnetic order that is given, and can change much with that order.", "The remaining notes are on the crystal's structure and ground state.", "r²SCAN binds trivalent Yb too weakly, by about 0.6 eV for each Yb atom beyond its usual error, and divalent YbCl₂ by 0.4, in our tests against measurement.", "r²SCAN+rVV10 can give a metal moments that are too large, or that the real one lacks, and can choose the wrong order.", "r²SCAN's large moments on Mn made several metals' volumes over 5% too large in our tests."], "caution": "Some of these results are doubtful; see the notes after them.", "structure": {"cell": {"a": 4.474, "c": 7.237}, "sites": [["Yb", "1a", 0, 0, 0], ["Mn", "2d", "1/3", "2/3", 0.3778], ["Sb", "2d", "1/3", "2/3", 0.7521]], "relaxed_in": "r²SCAN+rVV10", "starting_structure": "a measured one from the Crystallography Open Database"}, "values": {"plasma_frequency_eV": 0.47, "rms_fermi_velocity_1e5_m_per_s": 1.43, "resistivity_times_mean_free_path_1e-16_ohm_m2": 345, "lowest_plasma_frequency_eV": 0.37, "highest_plasma_frequency_eV": 0.51, "resistivity_times_mean_free_path_along_best_axis_1e-16_ohm_m2": 300, "resistivity_times_mean_free_path_along_worst_axis_1e-16_ohm_m2": 490}, "ground_state": {"method": "r²SCAN+rVV10", "program": "dft", "energy_above_hull_meV_per_atom": 0, "magnetic_order": "antiferromagnetic"}, "notes_on_the_results": {"notes": ["The plasma frequency is 0.51 eV in the ab plane and 0.37 along c, with a root mean square of 0.47. On their own k-mesh, these sums have 0.10 states per eV and atom at the Fermi level.", "The resistivity times λ is 300 × 10⁻¹⁶ Ω m² in the ab plane and 490 along c, with a harmonic mean of 345.", "In this method it has few carriers, whose number rests on a slight overlap of the bands, so these figures are only rough.", "The remaining notes are on the crystal's structure and ground state.", "r²SCAN puts ytterbium's filled 4f states too high, which often closes a gap. In that functional the crystal's electrons nearly fill whole bands, so the real one may well be a semiconductor.", "Spin–orbit coupling takes the ground state's density of states at the Fermi level from 0.15 to 1.45 per eV per atom. So large a change may come from a sharp peak, and is then unreliable."]}, "run_times": {"this_property": ["r²SCAN+rVV10 single point with band energies, 5 runs (5 atoms, 847 k-points, spin-polarised): from 15 s (bands at 82 k-points) to 31 s (bands at 523 k-points) on 16 vCPUs (AMD EPYC), summing to 1.8 min.", "BoltzTraP2, band interpolation and Boltzmann transport, 3 runs (5 atoms, 16 bands): from 6 s (82 irreducible k-points) to 8 s (523 irreducible k-points) on 4 vCPUs (Intel Xeon), summing to 22 s.", "Together these used 30 vCPU-minutes."]}}